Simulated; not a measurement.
{"material": "Cd₀.₃₇₅Mg₀.₆₂₅Se/GaAs₀.₁₂₅P₀.₀₆₂₅Sb₀.₈₁₂₅ on Cd₀.₃₇₅Mg₀.₆₂₅Se(110)", "family": "junctions between semiconductors of different families", "design": {"substrate": "Cd0.375Mg0.625Se", "face": "110", "first": "Cd0.375Mg0.625Se", "second": "GaAs0.125P0.0625Sb0.8125"}, "junction": "Cd₀.₃₇₅Mg₀.₆₂₅Se/GaAs₀.₁₂₅P₀.₀₆₂₅Sb₀.₈₁₂₅ on Cd₀.₃₇₅Mg₀.₆₂₅Se(110)", "substrate": "Cd0.375Mg0.625Se", "face": "110", "method": "VASP. Each layer is strained to the substrate's lattice and relaxed in r²SCAN+rVV10. Its band edges are HSE06's, plus the shift that spin–orbit coupling gives the valence edge in r²SCAN. A superlattice of the two, relaxed in r²SCAN, lines them up. An alloy's conduction edge is the centre of its lowest unfolded valley. Its valence edge comes from the centre of its cell's three top levels, split again by the standard three-band formula, with its parents' calculated splitting under this strain and the cell's own strength of spin–orbit coupling.", "check_against_measurements": {"summary": "Against 14 measured junctions between families, the barrier for holes missed by 0.38 eV on average and by up to 0.75. Ten have germanium or its tin alloy as one side, six of them from one laboratory, and all ten steps came out too large in size. Only two join a III–V to a II–VI, and both came out about 0.2 eV too small. The other two, with silicon and copper chloride, came out 0.6 eV too small, and silicon-rich layers were left out of these rules after that was seen. Ten were measured on (001), where the offset depends on the interface's make-up, and all were calculated on (110). Barriers for electrons missed by 0.34 on average, their changes were no better than predicting none, and the gaps weren't scored.", "properties": {"barrier for holes": {"bar": "missed, with values 0.38 eV off on average against a bar of 0.34, though its error in a change is 0.17 where predicting no change has 0.49", "least_change_taken_as_resolved": "0.65 eV"}}, "failed": {"barrier for electrons": "an error in a change of 0.34 eV, against a bar of 0.17 and 0.33 for predicting no change"}}, "limits": "The atoms are at rest and the interfaces abrupt. Each layer is taken as coherent and uniform, whether or not it could be grown so. This method's gaps are mostly too small, by up to about 0.3 eV in cubic III–V compounds, 0.5 in cubic II–VI ones and 0.9 in ZnO, so it can close a narrow gap that is really open. Real interfaces between families mix and dope each other, which is left out. Against the centre of the top levels in cells of 256 atoms, in r²SCAN without spin–orbit coupling, an alloy's valence edge was mostly within 0.04 eV, but up to 0.12 too low in alloys of very unlike anions, whose highest, partly localised level lay up to 0.18 above it. The small cell also mixes the valleys, so the conduction edge can lie 0.3 eV above the cell's lowest level, and is then uncertain by about 0.1.", "definition": "A barrier is the step in energy that a carrier meets in passing from the first layer into the second, as the mean of the superlattice's two interfaces. For electrons it is the second layer's conduction edge less the first's, and for holes the first layer's valence edge less the second's.", "barriers_eV": {"HSE06": {"electrons": 0.025, "holes": -1.908}, "HSE06 with spin–orbit coupling": {"electrons": 0.025, "holes": -1.997}}, "alignment_as_calculated": "of type II, with electrons in the first layer and holes in the second, whose edges lie 0.58 eV apart (within the method's error of touching), though its smaller barrier is near enough to zero for the method's error to change the type", "first_layer": {"material": "Cd0.375Mg0.625Se", "cell": "one special quasirandom structure of 32 atoms", "unstrained_a_by_Vegards_law_A": 6.002, "mean_strain_in_plane_percent": 0.0, "strain_along_growth_axis_percent": -0.05, "mean_tensile_stress_in_plane_GPa": 0.0, "mean_bond_lengths_A": {"Cd–Se": 2.647, "Mg–Se": 2.571}, "band_gap_eV": {"HSE06": 2.687, "HSE06 with spin–orbit coupling": 2.579}, "HSE06_valleys_above_conduction_edge_eV": {"Γ": [0.0], "X": [1.43, 1.43, 1.43], "Δ": [1.59, 1.59, 1.58], "L": [1.6, 1.6, 1.63, 1.63]}, "splitting_of_top_two_valence_bands_from_its_parents_under_this_strain_eV": 0.0, "small_cells_own_highest_level_above_the_valence_edge_eV": 0.037, "structure_before_relaxing": {"cell_A": [[8.488, 0.0, 0.0], [0.0, 12.004, 0.0], [0.0, 0.0, 8.488]], "symbols": ["Cd", "Se", "Cd", "Se", "Mg", "Se", "Cd", "Se", "Cd", "Se", "Mg", "Se", "Cd", "Se", "Mg", "Se", "Mg", "Se", "Mg", "Se", "Mg", "Se", "Mg", "Se", "Cd", "Se", "Mg", "Se", "Mg", "Se", "Mg", "Se"], "positions_A": [[0.0, 0.0, 1.061], [0.0, 1.5, 3.183], [2.122, 3.001, 3.183], [2.122, 4.502, 1.061], [0.0, 0.0, 5.305], [0.0, 1.5, 7.427], [2.122, 3.001, 7.427], [2.122, 4.502, 5.305], [0.0, 6.002, 1.061], [0.0, 7.502, 3.183], [2.122, 9.003, 3.183], [2.122, 10.504, 1.061], [0.0, 6.002, 5.305], [0.0, 7.502, 7.427], [2.122, 9.003, 7.427], [2.122, 10.504, 5.305], [4.244, 0.0, 1.061], [4.244, 1.5, 3.183], [6.366, 3.001, 3.183], [6.366, 4.502, 1.061], [4.244, 0.0, 5.305], [4.244, 1.5, 7.427], [6.366, 3.001, 7.427], [6.366, 4.502, 5.305], [4.244, 6.002, 1.061], [4.244, 7.502, 3.183], [6.366, 9.003, 3.183], [6.366, 10.504, 1.061], [4.244, 6.002, 5.305], [4.244, 7.502, 7.427], [6.366, 9.003, 7.427], [6.366, 10.504, 5.305]]}, "structure_after_relaxing": {"cell_A": [[8.488, 0.0, 0.0], [0.0, 12.004, 0.0], [0.0, 0.0, 8.484]], "symbols": ["Cd", "Se", "Cd", "Se", "Mg", "Se", "Cd", "Se", "Cd", "Se", "Mg", "Se", "Cd", "Se", "Mg", "Se", "Mg", "Se", "Mg", "Se", "Mg", "Se", "Mg", "Se", "Cd", "Se", "Mg", "Se", "Mg", "Se", "Mg", "Se"], "positions_A": [[-0.015, -0.034, 1.061], [-0.044, 1.476, 3.241], [2.147, 2.956, 3.197], [2.127, 4.506, 1.061], [-0.008, -0.039, 5.312], [-0.052, 1.484, 7.373], [2.14, 2.962, 7.406], [2.175, 4.556, 5.3], [-0.026, 6.032, 1.057], [-0.011, 7.607, 3.183], [2.125, 9.032, 3.196], [2.176, 10.47, 1.061], [-0.026, 6.019, 5.305], [-0.004, 7.614, 7.42], [2.143, 9.03, 7.412], [2.123, 10.52, 5.306], [4.247, -0.012, 1.06], [4.309, 1.427, 3.189], [6.364, 2.976, 3.195], [6.365, 4.415, 1.063], [4.246, -0.027, 5.312], [4.304, 1.434, 7.424], [6.354, 2.987, 7.41], [6.312, 4.463, 5.299], [4.273, 6.047, 1.055], [4.24, 7.558, 3.234], [6.344, 9.027, 3.197], [6.299, 10.449, 1.06], [4.271, 6.024, 5.29], [4.251, 7.552, 7.357], [6.347, 9.035, 7.404], [6.361, 10.508, 5.3]]}}, "second_layer": {"material": "GaAs0.125P0.0625Sb0.8125", "cell": "one special quasirandom structure of 32 atoms", "unstrained_a_by_Vegards_law_A": 6.01, "mean_strain_in_plane_percent": -0.13, "strain_along_growth_axis_percent": 0.11, "mean_tensile_stress_in_plane_GPa": -0.1, "mean_bond_lengths_A": {"Ga–As": 2.492, "Ga–P": 2.42, "Ga–Sb": 2.634}, "band_gap_eV": {"HSE06": 0.804, "HSE06 with spin–orbit coupling": 0.607}, "HSE06_valleys_above_conduction_edge_eV": {"Γ": [0.0], "L": [0.28, 0.27, 0.25, 0.26], "Δ": [0.61, 0.62, 0.57], "X": [0.66, 0.7, 0.64]}, "splitting_of_top_two_valence_bands_from_its_parents_under_this_strain_eV": 0.011, "small_cells_own_highest_level_above_the_valence_edge_eV": 0.015, "structure_before_relaxing": {"cell_A": [[8.488, 0.0, 0.0], [0.0, 12.004, 0.0], [0.0, 0.0, 8.506]], "symbols": ["Ga", "As", "Ga", "Sb", "Ga", "Sb", "Ga", "Sb", "Ga", "Sb", "Ga", "Sb", "Ga", "Sb", "Ga", "Sb", "Ga", "Sb", "Ga", "P", "Ga", "Sb", "Ga", "Sb", "Ga", "Sb", "Ga", "As", "Ga", "Sb", "Ga", "Sb"], "positions_A": [[0.0, 0.0, 1.063], [0.0, 1.5, 3.19], [2.122, 3.001, 3.19], [2.122, 4.502, 1.063], [0.0, 0.0, 5.316], [0.0, 1.5, 7.443], [2.122, 3.001, 7.443], [2.122, 4.502, 5.316], [0.0, 6.002, 1.063], [0.0, 7.502, 3.19], [2.122, 9.003, 3.19], [2.122, 10.504, 1.063], [0.0, 6.002, 5.316], [0.0, 7.502, 7.443], [2.122, 9.003, 7.443], [2.122, 10.504, 5.316], [4.244, 0.0, 1.063], [4.244, 1.5, 3.19], [6.366, 3.001, 3.19], [6.366, 4.502, 1.063], [4.244, 0.0, 5.316], [4.244, 1.5, 7.443], [6.366, 3.001, 7.443], [6.366, 4.502, 5.316], [4.244, 6.002, 1.063], [4.244, 7.502, 3.19], [6.366, 9.003, 3.19], [6.366, 10.504, 1.063], [4.244, 6.002, 5.316], [4.244, 7.502, 7.443], [6.366, 9.003, 7.443], [6.366, 10.504, 5.316]]}, "structure_after_relaxing": {"cell_A": [[8.488, 0.0, 0.0], [0.0, 12.004, 0.0], [0.0, 0.0, 8.509]], "symbols": ["Ga", "As", "Ga", "Sb", "Ga", "Sb", "Ga", "Sb", "Ga", "Sb", "Ga", "Sb", "Ga", "Sb", "Ga", "Sb", "Ga", "Sb", "Ga", "P", "Ga", "Sb", "Ga", "Sb", "Ga", "Sb", "Ga", "As", "Ga", "Sb", "Ga", "Sb"], "positions_A": [[-0.088, 0.006, 1.148], [-0.052, 1.515, 3.139], [2.017, 2.898, 3.162], [2.108, 4.481, 1.078], [-0.033, 0.12, 5.212], [-0.041, 1.512, 7.475], [2.121, 2.977, 7.462], [2.104, 4.475, 5.297], [-0.146, 5.878, 1.068], [-0.042, 7.488, 3.149], [2.125, 8.963, 3.163], [2.11, 10.528, 1.079], [-0.022, 6.031, 5.323], [-0.042, 7.488, 7.495], [2.109, 8.988, 7.471], [2.102, 10.528, 5.299], [4.342, -0.079, 1.071], [4.273, 1.513, 3.15], [6.447, 3.038, 3.052], [6.387, 4.47, 1.084], [4.266, 0.042, 5.318], [4.29, 1.514, 7.492], [6.374, 3.122, 7.595], [6.384, 4.469, 5.308], [4.396, 5.857, 1.082], [4.291, 7.486, 3.148], [6.368, 9.086, 3.096], [6.388, 10.533, 1.083], [4.267, 6.004, 5.306], [4.289, 7.488, 7.491], [6.384, 9.109, 7.544], [6.38, 10.528, 5.303]]}}, "superlattice_before_relaxing": {"cell_A": [[8.488, 0.0, 0.0], [0.0, 12.004, 0.0], [0.0, 0.0, 33.986]], "symbols": ["Cd", "Se", "Cd", "Se", "Mg", "Se", "Cd", "Se", "Cd", "Se", "Mg", "Se", "Cd", "Se", "Mg", "Se", "Mg", "Se", "Mg", "Se", "Mg", "Se", "Mg", "Se", "Cd", "Se", "Mg", "Se", "Mg", "Se", "Mg", "Se", "Cd", "Se", "Cd", "Se", "Mg", "Se", "Cd", "Se", "Cd", "Se", "Mg", "Se", "Cd", "Se", "Mg", "Se", "Mg", "Se", "Mg", "Se", "Mg", "Se", "Mg", "Se", "Cd", "Se", "Mg", "Se", "Mg", "Se", "Mg", "Se", "Ga", "As", "Ga", "Sb", "Ga", "Sb", "Ga", "Sb", "Ga", "Sb", "Ga", "Sb", "Ga", "Sb", "Ga", "Sb", "Ga", "Sb", "Ga", "P", "Ga", "Sb", "Ga", "Sb", "Ga", "Sb", "Ga", "As", "Ga", "Sb", "Ga", "Sb", "Ga", "As", "Ga", "Sb", "Ga", "Sb", "Ga", "Sb", "Ga", "Sb", "Ga", "Sb", "Ga", "Sb", "Ga", "Sb", "Ga", "Sb", "Ga", "P", "Ga", "Sb", "Ga", "Sb", "Ga", "Sb", "Ga", "As", "Ga", "Sb", "Ga", "Sb"], "positions_A": [[8.474, 11.97, 1.061], [8.444, 1.476, 3.241], [2.147, 2.956, 3.197], [2.127, 4.506, 1.061], [8.48, 11.965, 5.312], [8.436, 1.484, 7.373], [2.14, 2.962, 7.406], [2.175, 4.556, 5.3], [8.462, 6.032, 1.057], [8.477, 7.607, 3.183], [2.125, 9.032, 3.196], [2.176, 10.47, 1.061], [8.462, 6.019, 5.305], [8.484, 7.614, 7.42], [2.143, 9.03, 7.412], [2.123, 10.52, 5.306], [4.247, 11.992, 1.06], [4.309, 1.427, 3.189], [6.364, 2.976, 3.195], [6.365, 4.415, 1.063], [4.246, 11.977, 5.312], [4.304, 1.434, 7.424], [6.354, 2.987, 7.41], [6.312, 4.463, 5.299], [4.273, 6.047, 1.055], [4.24, 7.558, 3.234], [6.344, 9.027, 3.197], [6.299, 10.449, 1.06], [4.271, 6.024, 5.29], [4.251, 7.552, 7.357], [6.347, 9.035, 7.404], [6.361, 10.508, 5.3], [8.474, 11.97, 9.545], [8.444, 1.476, 11.724], [2.147, 2.956, 11.681], [2.127, 4.506, 9.545], [8.48, 11.965, 13.796], [8.436, 1.484, 15.856], [2.14, 2.962, 15.89], [2.175, 4.556, 13.784], [8.462, 6.032, 9.541], [8.477, 7.607, 11.667], [2.125, 9.032, 11.68], [2.176, 10.47, 9.545], [8.462, 6.019, 13.788], [8.484, 7.614, 15.904], [2.143, 9.03, 15.896], [2.123, 10.52, 13.79], [4.247, 11.992, 9.544], [4.309, 1.427, 11.672], [6.364, 2.976, 11.679], [6.365, 4.415, 9.547], [4.246, 11.977, 13.796], [4.304, 1.434, 15.908], [6.354, 2.987, 15.893], [6.312, 4.463, 13.783], [4.273, 6.047, 9.539], [4.24, 7.558, 11.718], [6.344, 9.027, 11.681], [6.299, 10.449, 9.544], [4.271, 6.024, 13.774], [4.251, 7.552, 15.841], [6.347, 9.035, 15.888], [6.361, 10.508, 13.784], [8.4, 0.006, 18.115], [8.436, 1.515, 20.106], [2.017, 2.898, 20.13], [2.108, 4.481, 18.045], [8.455, 0.12, 22.18], [8.447, 1.512, 24.443], [2.121, 2.977, 24.43], [2.104, 4.475, 22.265], [8.342, 5.878, 18.036], [8.446, 7.488, 20.117], [2.125, 8.963, 20.131], [2.11, 10.528, 18.047], [8.466, 6.031, 22.29], [8.446, 7.488, 24.463], [2.109, 8.988, 24.439], [2.102, 10.528, 22.267], [4.342, 11.925, 18.039], [4.273, 1.513, 20.118], [6.447, 3.038, 20.02], [6.387, 4.47, 18.052], [4.266, 0.042, 22.285], [4.29, 1.514, 24.459], [6.374, 3.122, 24.563], [6.384, 4.469, 22.275], [4.396, 5.857, 18.05], [4.291, 7.486, 20.116], [6.368, 9.086, 20.063], [6.388, 10.533, 18.05], [4.267, 6.004, 22.273], [4.289, 7.488, 24.458], [6.384, 9.109, 24.512], [6.38, 10.528, 22.27], [8.4, 0.006, 26.624], [8.436, 1.515, 28.615], [2.017, 2.898, 28.639], [2.108, 4.481, 26.554], [8.455, 0.12, 30.689], [8.447, 1.512, 32.952], [2.121, 2.977, 32.939], [2.104, 4.475, 30.774], [8.342, 5.878, 26.545], [8.446, 7.488, 28.626], [2.125, 8.963, 28.64], [2.11, 10.528, 26.556], [8.466, 6.031, 30.799], [8.446, 7.488, 32.972], [2.109, 8.988, 32.948], [2.102, 10.528, 30.776], [4.342, 11.925, 26.548], [4.273, 1.513, 28.627], [6.447, 3.038, 28.529], [6.387, 4.47, 26.561], [4.266, 0.042, 30.794], [4.29, 1.514, 32.968], [6.374, 3.122, 33.072], [6.384, 4.469, 30.784], [4.396, 5.857, 26.559], [4.291, 7.486, 28.625], [6.368, 9.086, 28.572], [6.388, 10.533, 26.559], [4.267, 6.004, 30.782], [4.289, 7.488, 32.967], [6.384, 9.109, 33.021], [6.38, 10.528, 30.779]]}, "superlattice_after_relaxing": {"cell_A": [[8.488, 0.0, 0.0], [0.0, 12.004, 0.0], [0.0, 0.0, 33.986]], "symbols": ["Cd", "Se", "Cd", "Se", "Mg", "Se", "Cd", "Se", "Cd", "Se", "Mg", "Se", "Cd", "Se", "Mg", "Se", "Mg", "Se", "Mg", "Se", "Mg", "Se", "Mg", "Se", "Cd", "Se", "Mg", "Se", "Mg", "Se", "Mg", "Se", "Cd", "Se", "Cd", "Se", "Mg", "Se", "Cd", "Se", "Cd", "Se", "Mg", "Se", "Cd", "Se", "Mg", "Se", "Mg", "Se", "Mg", "Se", "Mg", "Se", "Mg", "Se", "Cd", "Se", "Mg", "Se", "Mg", "Se", "Mg", "Se", "Ga", "As", "Ga", "Sb", "Ga", "Sb", "Ga", "Sb", "Ga", "Sb", "Ga", "Sb", "Ga", "Sb", "Ga", "Sb", "Ga", "Sb", "Ga", "P", "Ga", "Sb", "Ga", "Sb", "Ga", "Sb", "Ga", "As", "Ga", "Sb", "Ga", "Sb", "Ga", "As", "Ga", "Sb", "Ga", "Sb", "Ga", "Sb", "Ga", "Sb", "Ga", "Sb", "Ga", "Sb", "Ga", "Sb", "Ga", "Sb", "Ga", "P", "Ga", "Sb", "Ga", "Sb", "Ga", "Sb", "Ga", "As", "Ga", "Sb", "Ga", "Sb"], "positions_A": [[8.484, 11.922, 1.03], [8.426, 1.299, 3.316], [2.133, 2.756, 3.204], [2.128, 4.357, 1.078], [8.48, 11.779, 5.368], [8.43, 1.297, 7.429], [2.14, 2.774, 7.41], [2.177, 4.374, 5.306], [8.468, 5.932, 1.081], [8.482, 7.43, 3.277], [2.131, 8.827, 3.251], [2.154, 10.33, 1.125], [8.457, 5.829, 5.382], [8.483, 7.436, 7.485], [2.139, 8.847, 7.438], [2.127, 10.343, 5.339], [4.245, 11.822, 1.191], [4.313, 1.255, 3.299], [6.359, 2.802, 3.227], [6.357, 4.302, 1.108], [4.259, 11.785, 5.391], [4.31, 1.252, 7.486], [6.355, 2.807, 7.449], [6.303, 4.281, 5.34], [4.262, 5.971, 1.079], [4.251, 7.39, 3.336], [6.357, 8.838, 3.226], [6.328, 10.323, 1.089], [4.268, 5.844, 5.371], [4.25, 7.374, 7.427], [6.35, 8.85, 7.442], [6.367, 10.318, 5.333], [8.472, 11.796, 9.617], [8.437, 1.287, 11.815], [2.141, 2.769, 11.679], [2.125, 4.322, 9.552], [8.474, 11.781, 13.894], [8.38, 1.36, 15.956], [2.134, 2.819, 15.928], [2.181, 4.384, 13.764], [8.46, 5.85, 9.604], [8.486, 7.444, 11.718], [2.138, 8.86, 11.679], [2.179, 10.296, 9.56], [8.455, 5.82, 13.81], [8.42, 7.399, 15.969], [2.128, 8.773, 15.842], [2.125, 10.332, 13.787], [4.252, 11.806, 9.596], [4.305, 1.237, 11.718], [6.355, 2.785, 11.721], [6.365, 4.226, 9.594], [4.262, 11.785, 13.831], [4.361, 1.338, 15.895], [6.365, 2.991, 16.024], [6.302, 4.287, 13.803], [4.274, 5.864, 9.611], [4.247, 7.389, 11.787], [6.351, 8.852, 11.712], [6.3, 10.266, 9.58], [4.277, 5.845, 13.831], [4.313, 7.348, 15.952], [6.358, 8.967, 15.996], [6.366, 10.316, 13.819], [8.406, 0.106, 18.132], [8.438, 1.703, 20.052], [2.014, 3.092, 20.118], [2.105, 4.607, 18.0], [8.457, 0.296, 22.118], [8.449, 1.692, 24.382], [2.121, 3.16, 24.416], [2.105, 4.658, 22.252], [8.34, 5.998, 18.041], [8.453, 7.693, 20.056], [2.128, 9.186, 20.071], [2.102, 10.633, 17.913], [8.467, 6.214, 22.222], [8.446, 7.674, 24.401], [2.109, 9.175, 24.409], [2.106, 10.71, 22.232], [4.339, 12.018, 18.021], [4.27, 1.704, 20.034], [6.447, 3.235, 19.997], [6.393, 4.604, 18.019], [4.267, 0.227, 22.21], [4.288, 1.693, 24.4], [6.374, 3.297, 24.53], [6.384, 4.65, 22.25], [4.401, 5.954, 18.064], [4.289, 7.687, 20.048], [6.369, 9.293, 20.04], [6.396, 10.664, 18.007], [4.268, 6.185, 22.201], [4.287, 7.672, 24.39], [6.382, 9.291, 24.486], [6.379, 10.711, 22.252], [8.402, 0.187, 26.56], [8.431, 1.708, 28.538], [2.017, 3.077, 28.619], [2.11, 4.67, 26.537], [8.468, 0.318, 30.594], [8.503, 1.637, 32.866], [2.147, 3.139, 32.909], [2.103, 4.661, 30.76], [8.34, 6.065, 26.485], [8.433, 7.663, 28.578], [2.122, 9.122, 28.621], [2.111, 10.704, 26.539], [8.474, 6.218, 30.759], [8.494, 7.657, 32.931], [2.115, 9.186, 32.885], [2.102, 10.736, 30.731], [4.342, 12.112, 26.499], [4.279, 1.704, 28.581], [6.445, 3.24, 28.487], [6.387, 4.657, 26.513], [4.25, 0.253, 30.761], [4.225, 1.573, 33.015], [6.339, 3.085, 32.901], [6.383, 4.649, 30.759], [4.4, 6.045, 26.49], [4.3, 7.665, 28.561], [6.367, 9.281, 28.548], [6.387, 10.717, 26.527], [4.257, 6.176, 30.707], [4.232, 7.646, 32.878], [6.366, 9.147, 32.865], [6.376, 10.741, 30.748]]}, "run_times": ["r²SCAN+rVV10 relaxation of a strained layer in VASP, 2 runs (32 atoms): 1,709 to 2,340 s each on 16 vCPUs (AMD EPYC).", "r²SCAN and HSE06 levels of a strained layer in VASP, 2 runs (32 atoms): 1,095 to 2,133 s each on 16 vCPUs (AMD EPYC).", "r²SCAN levels of a strained layer, without and with spin–orbit coupling, in VASP, 2 runs (32 atoms): 437 to 669 s each on 16 vCPUs (AMD EPYC).", "r²SCAN relaxation of the superlattice in VASP (128 atoms): 3,865 s on 60 vCPUs (Intel Xeon)."]}